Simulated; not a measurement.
{"formula": "Y4Ni3Au", "space_group": "Pmm2", "property": "orbital make-up of the electronic states", "method": {"name": "r²SCAN, with Löwdin's projections of the states", "program": "our DFT code", "known_error": "In our tests on 61 crystals, our DFT code and VASP agreed within 0.05 eV on a centre and 1 point on a share nine times in ten, but another choice of orbitals often changes a share by 10 to 60% of itself, and typically moves a centre by 0.1 eV, or by 0.3 for an early metal's d and 0.7 for a metal's p."}, "notes": ["Our DFT code projects the states on free atoms' orbitals, made orthogonal by Löwdin's method, and our own script averages over energy, so counts and shares are approximate.", "A shell's centre is the mean energy of the middle 80% of its filled states, over all its element's atoms, and its marks are the means around their 10% and 90% points. Its count includes its share of the bonds, so a formally empty shell has one too.", "Energies are from the Fermi level, and states are counted down to −12 eV, or −17 for Y 4d. A shell may have gaps between its marks, so its centre is a mean and needn't be a level. Weight in a distant band can pull a mark far out, and the centre too.", "Densities of states are of both spins, and are converged to about 5%, except beside narrow peaks and in dips. Those at the Fermi level are averaged over about 0.1 eV, so beside a steep edge they take in its tail.", "The rest of the states lies in shells that aren't named, such as most elements' outer s, or in no orbital, as between the atoms. Most metals' empty p shells aren't projected on, so their neighbours' counts and shares take in part of that weight.", "The d shell of Y is wide enough to take in part of the neighbours' states, so its weight in the filled states and at the Fermi level can be too high.", "These states are calculated without spin–orbit coupling, which would split Au 5d."], "structure": {"cell": {"a": 3.783, "b": 4.343, "c": 10.244}, "sites": [["Y", "1a", 0, 0, 0], ["Y", "1b", 0, 0.5, 0.2945], ["Y", "1c", 0.5, 0, 0.5067], ["Y", "1d", 0.5, 0.5, 0.7728], ["Ni", "1a", 0, 0, 0.7115], ["Ni", "1b", 0, 0.5, 0.5747], ["Ni", "1c", 0.5, 0, 0.2257], ["Au", "1d", 0.5, 0.5, 0.0683]], "relaxed_in": "r²SCAN", "starting_structure": "a calculated one from the Alexandria database"}, "values": {"filled_shells": {"Y 4d": {"electrons_per_atom": 2.1, "centre_eV": -1.93, "lower_mark_eV": -4.6, "upper_mark_eV": -0.3}, "Ni 3d": {"electrons_per_atom": 8.9, "centre_eV": -1.69, "lower_mark_eV": -2.5, "upper_mark_eV": -1.0}, "Au 5d": {"electrons_per_atom": 9.5, "centre_eV": -5.51, "lower_mark_eV": -5.8, "upper_mark_eV": -4.7}}, "states_at_the_fermi_level_per_eV_per_atom": 0.68, "mean_states_per_eV_per_atom_in_ranges_from_the_fermi_level": {"−1.5 to 0 eV": 1.28, "−0.3 to 0 eV": 0.72, "0 to 0.3 eV": 0.66, "0 to 1.5 eV": 0.87}, "shares_at_the_fermi_level_percent": {"Y 4d": 58, "Ni 3d": 18, "Au 5d": 1, "the rest": 23}, "states_at_the_fermi_level_per_eV_per_atom_of_its_element": {"Y 4d": 0.8, "Ni 3d": 0.32, "Au 5d": 0.055}}, "ground_state": {"method": "r²SCAN", "program": "our DFT code", "energy_above_hull_meV_per_atom": 19, "magnetic_order": "none"}, "notes_on_the_results": {"notes": ["Within 1.5 eV of the Fermi level the density of states, per eV and atom and averaged over about 0.1 eV, is highest (2.88) at −1.45 eV. It stays above half of that from −2.48 to −1.02 eV, which reaches beyond those 1.5 eV. Within 1.5 eV of the Fermi level it is lowest (0.46) at −0.85 eV."]}, "run_times": {"this_property": ["Our DFT code, r²SCAN single point with density of states (8 atoms, 288 k-points, 1,785-point k-mesh for the density of states): 49 s on 16 vCPUs (AMD EPYC)."]}}